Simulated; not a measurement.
{"material": "amorphous Ga₀.₈Hf₀.₂O₁.₆ on 4H-SiC", "family": "amorphous insulators on GaN and silicon carbide", "design": {"channel": "4H-SiC", "host": "Ga", "guest": "Hf", "share": 0.2, "nitrogen": 0}, "what": "one cell of amorphous Ga₀.₈Hf₀.₂O₁.₆", "formula": "Ga36Hf9O72", "method": "Quenched from the melt with the learned potential PET-MAD, which also gave the vibrations, and relaxed with its cell in r²SCAN (our DFT code). The gap with vibrations is from one snapshot, so its difference from the gap at rest is noisy. A gap is at Γ. It passes over one filled level for every 20 anions, and up to as many empty ones that are spread over fewer than ten atoms. The optical permittivity is from r²SCAN in VASP.", "check_against_measurements": {"summary": "Barriers for holes were compared with 18 photoemission values from three groups, mostly of simple oxides on GaN. A change of insulator within one group's values was 0.63 eV off, against 1.03 eV for predicting no change, but among the metal oxides alone it was hardly better than predicting no change. Barriers for electrons failed the same check (1.6 eV off, no better than no change), and oxynitrides, the interface's own dipole and the other properties are unchecked.", "properties": {"barrier for holes": {"bar": "missed, with an error in a change of 0.63 eV, where 0.5 was allowed and predicting no change gives 1.03", "least_change_taken_as_resolved": "0.65 eV"}}, "failed": {"barrier for electrons": "an error in a change of 1.63 eV, against a bar of 0.50 and 1.60 for predicting no change"}}, "known_limit": "Against 12 measured cases on GaN and SiC, ten of this method's conduction edges were within about 0.8 eV, as often high as low. MgO's was about 3 eV too low, and that of an oxide of Al and Ti 1.5 eV too high. So a change in the barrier for electrons between insulators was no better than predicting none.", "caveats": ["By our own rule, a cell is partly crystallised if its cations' strongest Bragg peak is over half a perfect crystal's. Glassy ones have 0.15 to 0.4 of it, and some lie between.", "The hybrid's gaps of these glasses can miss those of real films by about 2 eV either way. Silica's is 9.9 eV against a measured 8.9 (Afanas'ev and Stesmans, 2000), and MgO's barriers on GaN are 2.3 eV for holes and 0.1 for electrons, against a measured 1.2 and 2.8 (Supardan and colleagues, 2019)."], "quench_ps": 14.7, "partly_crystallised": false, "density_g_cm3": 5.724, "optical_permittivity_zz": 3.401, "gap_ev": {"r2scan": 3.192, "hse06": 4.317, "dielectric_dependent_pbe0": 5.498, "dielectric_dependent_pbe0_with_vibrations": 5.198}, "cations": {"Ga": {"anions_around": 4.528, "median_bond_angstrom": 1.884}, "Hf": {"anions_around": 6.333, "median_bond_angstrom": 2.104}}, "largest_force_left_ev_angstrom": 0.032, "structure_from_learned_potential": {"lattice_angstrom": [[11.53, 0.0, 0.0], [0.0, 11.53, 0.0], [0.0, 0.0, 11.53]], "sites_fractional": [["Ga", 0.0086, 0.114, 0.3952], ["O", 0.7968, 0.4807, 0.585], ["Ga", 0.1426, 0.424, 0.9169], ["O", 0.5526, 0.4624, 0.3915], ["O", 0.9175, 0.7058, 0.0285], ["O", 0.3152, 0.7001, 0.4544], ["O", 0.4066, 0.7199, 0.0846], ["Ga", 0.7828, 0.2571, 0.1079], ["O", 0.6998, 0.4194, 0.8273], ["Ga", 0.6404, 0.4552, 0.9752], ["O", 0.937, 0.0713, 0.7787], ["O", 0.9171, 0.4015, 0.4033], ["O", 0.8613, 0.2759, 0.7026], ["O", 0.5112, 0.1494, 0.5965], ["Ga", 0.3963, 0.847, 0.1767], ["O", 0.1238, 0.6141, 0.8029], ["O", 0.563, 0.0323, 0.9977], ["O", 0.8713, 0.0479, 0.3436], ["O", 0.2749, 0.4116, 0.3803], ["O", 0.6193, 0.1847, 0.8143], ["O", 0.3665, 0.0576, 0.4319], ["O", 0.7786, 0.8178, 0.6152], ["O", 0.864, 0.808, 0.2224], ["O", 0.8412, 0.9611, 0.9982], ["O", 0.1413, 0.0651, 0.684], ["Ga", 0.8502, 0.3247, 0.5473], ["Hf", 0.5529, 0.6355, 0.3418], ["O", 0.1136, 0.7203, 0.2862], ["Ga", 0.7453, 0.5344, 0.7236], ["Ga", 0.9352, 0.0839, 0.944], ["Hf", 0.04, 0.2212, 0.6855], ["O", 0.2036, 0.556, 0.1695], ["Ga", 0.3538, 0.8717, 0.7357], ["O", 0.5139, 0.8805, 0.6336], ["O", 0.7232, 0.2542, 0.4699], ["O", 0.6335, 0.3079, 0.0362], ["Ga", 0.8801, 0.4386, 0.2514], ["Ga", 0.1186, 0.8791, 0.329], ["O", 0.9682, 0.8507, 0.741], ["O", 0.2487, 0.1608, 0.198], ["O", 0.3962, 0.7333, 0.8233], ["Ga", 0.7596, 0.2672, 0.8176], ["Ga", 0.2288, 0.0594, 0.545], ["O", 0.691, 0.8981, 0.1471], ["Ga", 0.418, 0.3955, 0.3113], ["O", 0.645, 0.7671, 0.9701], ["O", 0.0827, 0.0001, 0.9381], ["O", 0.1369, 0.0225, 0.4113], ["Ga", 0.5598, 0.1905, 0.9627], ["O", 0.9483, 0.5764, 0.2123], ["Ga", 0.3174, 0.0495, 0.2785], ["O", 0.0633, 0.2423, 0.311], ["O", 0.4034, 0.57, 0.2707], ["Ga", 0.3109, 0.2598, 0.0926], ["Ga", 0.9441, 0.5326, 0.51], ["Ga", 0.647, 0.3375, 0.3584], ["Ga", 0.0684, 0.6252, 0.1001], ["Ga", 0.2352, 0.6937, 0.8801], ["Ga", 0.001, 0.6898, 0.7497], ["O", 0.9324, 0.1666, 0.5247], ["O", 0.1559, 0.7428, 0.0207], ["Ga", 0.5051, 0.1376, 0.4435], ["Ga", 0.0583, 0.2441, 0.1461], ["Ga", 0.6147, 0.0203, 0.2227], ["O", 0.7359, 0.0422, 0.6133], ["O", 0.9858, 0.844, 0.4213], ["O", 0.5553, 0.714, 0.4975], ["O", 0.2982, 0.9128, 0.5862], ["O", 0.7331, 0.3722, 0.2324], ["O", 0.9697, 0.1181, 0.104], ["O", 0.6966, 0.941, 0.8062], ["O", 0.8552, 0.6472, 0.4239], ["O", 0.0974, 0.5291, 0.4324], ["O", 0.0276, 0.5032, 0.9944], ["O", 0.3982, 0.1849, 0.9794], ["O", 0.8709, 0.6017, 0.7984], ["O", 0.0576, 0.9302, 0.1854], ["Ga", 0.3986, 0.0203, 0.9663], ["O", 0.8301, 0.2145, 0.9502], ["Hf", 0.4107, 0.8357, 0.4661], ["Hf", 0.7571, 0.7216, 0.1095], ["Hf", 0.5772, 0.0445, 0.7077], ["O", 0.3989, 0.3823, 0.1473], ["O", 0.5124, 0.5455, 0.9667], ["Hf", 0.1178, 0.3506, 0.4396], ["Hf", 0.3627, 0.5546, 0.0869], ["O", 0.2832, 0.8892, 0.2979], ["O", 0.5054, 0.2537, 0.3334], ["O", 0.7342, 0.1164, 0.169], ["O", 0.4579, 0.0063, 0.2007], ["O", 0.6765, 0.6367, 0.232], ["O", 0.4879, 0.8004, 0.3069], ["O", 0.6268, 0.0434, 0.3857], ["O", 0.7566, 0.5451, 0.0312], ["O", 0.2111, 0.8461, 0.8065], ["Ga", 0.6847, 0.9278, 0.9678], ["Ga", 0.537, 0.6825, 0.8829], ["O", 0.0193, 0.3769, 0.5862], ["O", 0.1759, 0.2208, 0.5425], ["Hf", 0.2294, 0.5951, 0.3443], ["O", 0.9241, 0.3362, 0.137], ["Ga", 0.6284, 0.7647, 0.6295], ["O", 0.2703, 0.5251, 0.9417], ["Ga", 0.9505, 0.708, 0.3105], ["Ga", 0.8327, 0.951, 0.7182], ["Ga", 0.7687, 0.0951, 0.4647], ["Ga", 0.1414, 0.9014, 0.0495], ["O", 0.4251, 0.9975, 0.8099], ["O", 0.1041, 0.313, 0.8114], ["O", 0.3023, 0.9361, 0.0565], ["O", 0.1667, 0.312, 0.0469], ["Ga", 0.8918, 0.5687, 0.9508], ["Hf", 0.8727, 0.979, 0.1761], ["O", 0.626, 0.6477, 0.7415], ["Ga", 0.0895, 0.9518, 0.7839], ["Ga", 0.8983, 0.7686, 0.5264], ["O", 0.9917, 0.6605, 0.5968]]}, "structure_after_r2scan": {"lattice_angstrom": [[11.308, -0.061, 0.077], [-0.061, 11.502, -0.008], [0.077, -0.008, 11.752]], "sites_fractional": [["Ga", 0.0078, 0.1137, 0.3947], ["O", 0.7947, 0.4791, 0.5889], ["Ga", 0.1439, 0.4193, 0.9205], ["O", 0.5537, 0.4648, 0.3898], ["O", 0.9214, 0.7058, 0.0296], ["O", 0.3155, 0.7013, 0.4497], ["O", 0.4099, 0.7218, 0.0889], ["Ga", 0.7852, 0.2576, 0.1095], ["O", 0.7037, 0.4193, 0.8311], ["Ga", 0.6409, 0.4538, 0.9761], ["O", 0.9389, 0.0729, 0.7814], ["O", 0.9135, 0.4003, 0.4052], ["O", 0.8601, 0.2722, 0.702], ["O", 0.508, 0.1456, 0.597], ["Ga", 0.3986, 0.8506, 0.1775], ["O", 0.1226, 0.6158, 0.8004], ["O", 0.5614, 0.0286, 0.9944], ["O", 0.8697, 0.0484, 0.3408], ["O", 0.2739, 0.4126, 0.3771], ["O", 0.6198, 0.1852, 0.816], ["O", 0.3654, 0.0586, 0.4303], ["O", 0.7771, 0.817, 0.6167], ["O", 0.8615, 0.8072, 0.2218], ["O", 0.8424, 0.9605, 0.9993], ["O", 0.143, 0.0665, 0.6825], ["Ga", 0.8478, 0.323, 0.5505], ["Hf", 0.5531, 0.6386, 0.342], ["O", 0.1117, 0.7202, 0.2882], ["Ga", 0.7448, 0.534, 0.7258], ["Ga", 0.9381, 0.0839, 0.9448], ["Hf", 0.042, 0.2226, 0.686], ["O", 0.2009, 0.5558, 0.1696], ["Ga", 0.3557, 0.871, 0.7322], ["O", 0.5112, 0.8784, 0.6389], ["O", 0.7186, 0.2532, 0.4725], ["O", 0.6351, 0.3067, 0.0372], ["Ga", 0.8827, 0.4354, 0.2539], ["Ga", 0.1165, 0.8794, 0.3267], ["O", 0.9687, 0.8531, 0.739], ["O", 0.2463, 0.1622, 0.1957], ["O", 0.3971, 0.7348, 0.827], ["Ga", 0.7638, 0.2673, 0.8219], ["Ga", 0.2288, 0.0589, 0.5435], ["O", 0.6881, 0.8974, 0.1462], ["Ga", 0.4197, 0.3973, 0.3092], ["O", 0.6482, 0.7652, 0.9682], ["O", 0.0856, 0.9984, 0.9372], ["O", 0.1372, 0.0225, 0.41], ["Ga", 0.5633, 0.1871, 0.9643], ["O", 0.9453, 0.5759, 0.2127], ["Ga", 0.3148, 0.053, 0.2801], ["O", 0.0648, 0.2423, 0.3131], ["O", 0.4041, 0.5715, 0.2684], ["Ga", 0.3159, 0.2604, 0.0923], ["Ga", 0.9412, 0.5328, 0.5094], ["Ga", 0.6482, 0.3383, 0.3609], ["Ga", 0.0662, 0.6228, 0.0983], ["Ga", 0.2347, 0.6932, 0.8796], ["Ga", 0.0022, 0.6928, 0.7444], ["O", 0.9302, 0.1649, 0.5231], ["O", 0.1583, 0.741, 0.0198], ["Ga", 0.5061, 0.1394, 0.4463], ["Ga", 0.0655, 0.2391, 0.1504], ["Ga", 0.6153, 0.0187, 0.2272], ["O", 0.7362, 0.0412, 0.6135], ["O", 0.9802, 0.8459, 0.418], ["O", 0.5566, 0.7191, 0.4956], ["O", 0.2973, 0.9122, 0.5838], ["O", 0.7331, 0.369, 0.2337], ["O", 0.9738, 0.116, 0.1028], ["O", 0.6958, 0.9426, 0.8068], ["O", 0.8503, 0.646, 0.425], ["O", 0.0958, 0.5296, 0.4331], ["O", 0.0257, 0.5004, 0.9933], ["O", 0.399, 0.1844, 0.979], ["O", 0.8685, 0.6079, 0.799], ["O", 0.0586, 0.9293, 0.1842], ["Ga", 0.3957, 0.0196, 0.9615], ["O", 0.8336, 0.2154, 0.9522], ["Hf", 0.4118, 0.838, 0.4649], ["Hf", 0.7566, 0.7208, 0.1085], ["Hf", 0.5768, 0.0471, 0.7096], ["O", 0.4023, 0.3844, 0.1481], ["O", 0.5122, 0.5448, 0.9661], ["Hf", 0.1164, 0.3504, 0.4406], ["Hf", 0.363, 0.5568, 0.0872], ["O", 0.2825, 0.8913, 0.2953], ["O", 0.5039, 0.2541, 0.3364], ["O", 0.7344, 0.1161, 0.1683], ["O", 0.4572, 0.0117, 0.2019], ["O", 0.6747, 0.6352, 0.2296], ["O", 0.4903, 0.8043, 0.3068], ["O", 0.6261, 0.042, 0.3877], ["O", 0.7578, 0.5452, 0.0311], ["O", 0.2107, 0.8456, 0.803], ["Ga", 0.6851, 0.9262, 0.966], ["Ga", 0.5382, 0.6812, 0.8825], ["O", 0.0179, 0.377, 0.5865], ["O", 0.1761, 0.2209, 0.5409], ["Hf", 0.2278, 0.5962, 0.3418], ["O", 0.93, 0.3328, 0.1426], ["Ga", 0.625, 0.7618, 0.6303], ["O", 0.2696, 0.527, 0.9439], ["Ga", 0.945, 0.7072, 0.3098], ["Ga", 0.8329, 0.9511, 0.7175], ["Ga", 0.7689, 0.0937, 0.4662], ["Ga", 0.141, 0.8994, 0.0482], ["O", 0.4209, 0.0007, 0.8078], ["O", 0.1055, 0.3123, 0.8117], ["O", 0.3036, 0.9355, 0.0564], ["O", 0.1702, 0.3107, 0.046], ["Ga", 0.8934, 0.5719, 0.9466], ["Hf", 0.8728, 0.9796, 0.1751], ["O", 0.6225, 0.6452, 0.7406], ["Ga", 0.0914, 0.9544, 0.7841], ["Ga", 0.8958, 0.7685, 0.5245], ["O", 0.9896, 0.6616, 0.595]]}, "run_times": ["r²SCAN and HSE06 on the channel's crystal in our DFT code (8 atoms): 8 s on 16 vCPUs (Intel Xeon).", "melt, quench and vibrations of the glass with PET-MAD, 6 runs (117 atoms): 2,492 to 3,789 s each on 4 vCPUs (AMD EPYC).", "r²SCAN relaxation of the glass in our DFT code, 6 runs (117 atoms): 137 to 521 s each on 16 vCPUs (AMD EPYC, Intel Xeon).", "levels of the glass in our DFT code, once with HSE06 and twice with dielectric-dependent PBE0, 6 runs (117 atoms): 489 to 868 s each on 16 vCPUs (AMD EPYC).", "melt and quench of the insulator on the channel with PET-MAD, 10 runs (284 atoms): 675 to 10,077 s each on 16 vCPUs (AMD EPYC, Intel Xeon).", "r²SCAN relaxation of the stack in our DFT code, 10 runs (380 atoms): 184 to 358 s each on 16 vCPUs (AMD EPYC, Intel Xeon)."]}